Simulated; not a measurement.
{"formula": "Sr8Bi5Cl", "space_group": "I-4", "property": "relaxed structure and formation energy", "method": {"name": "r²SCAN+rVV10", "program": "our DFT code"}, "notes": ["A learned potential took the relaxation's first steps, and DFT finished it. No distortion of lower symmetry was looked for, except any that an order of spins or orbitals brings, so the crystal may be unstable against one.", "The values with spin–orbit coupling rest on a further run, with no atom moved. All the others leave it out. In our tests on six compounds, our DFT code and VASP differed by 0.01 eV per atom on average in the coupling's effect on the formation energy.", "The hull is built from a list of measured and predicted phases of these elements, in the same method. Most of those were relaxed by a learned potential and then loosely by DFT, which in a few left the potential's cell as it was.", "Without spin–orbit coupling, which lowers free atoms of Tl, Pb, Bi and Po, the cohesive energy is too high.", "A label such as Sr1 counts that element's sites, in the structure's order.", "The formation energy is relative to fcc Sr (ferromagnetic in r²SCAN+rVV10, unlike the real metal; the moments lower that metal by about 8 meV per Sr atom), rhombohedral Bi and Cl₂ molecules.", "Our list of phases has no other structure of this formula, so none was compared.", "Its two gaps alone don't show whether spin–orbit coupling has inverted the bands.", "Without spin–orbit coupling, the gap in r²SCAN+rVV10 of a compound of Pb, Bi or Po can be far wider than the real one, as it is in PbTe and Bi₂Te₃.", "With spin–orbit coupling a gap in r²SCAN+rVV10 is usually too narrow, unless the bands are inverted, so it needn't be nearer the real one than the gap without."], "structure": {"cell": {"a": 9.995, "c": 10.17}, "sites": [["Sr", "8g", 0.0674, 0.1803, 0.2976], ["Sr", "8g", 0.0776, 0.3161, 0.9292], ["Bi", "2a", 0, 0, 0], ["Bi", "8g", 0.1299, 0.2498, 0.6152], ["Cl", "2c", 0, 0.5, 0.25]], "relaxed_in": "r²SCAN+rVV10", "before_relaxation": {"source": "a calculated one from the Alexandria database", "space_group": "I-4", "cell": {"a": 10.117, "c": 10.324}, "sites": [["Sr", "8g", 0.0656, 0.1821, 0.2974], ["Sr", "8g", 0.0774, 0.3147, 0.9263], ["Bi", "2a", 0, 0, 0], ["Bi", "8g", 0.1301, 0.2497, 0.614], ["Cl", "2c", 0, 0.5, 0.25]]}}, "values": {"formation_energy_eV_per_atom": -1.318, "energy_above_hull_meV_per_atom": 43, "cohesive_energy_eV_per_atom": 3.43, "band_gap_eV": 0.82, "gap_is_direct": true, "least_direct_gap_eV": 0.82, "density_g_per_cm3": 5.82, "volume_Å3_per_atom": 36.28, "magnetic_order": "none", "formation_energy_with_spin_orbit_eV_per_atom": -1.298, "band_gap_with_spin_orbit_eV": 0.42, "least_direct_gap_with_spin_orbit_eV": 0.42, "dimensions_of_bonding": 3, "is_polar": false, "nearest_neighbours_Å": {"Sr–Bi": 3.3, "Sr–Cl": 3.3}, "neighbours": {"Sr1": "1 Cl at 3.30 Å, 5 Bi at 3.33 to 3.70 Å and 3 Sr (1 at 3.79, 1 at 3.85 and 1 at 3.99 Å)", "Sr2": "5 Bi at 3.30 to 3.61 Å, 3 Sr (1 at 3.79 and 2 at 3.99 Å) and 1 Cl at 3.82 Å", "Bi1": "8 Sr (4 at 3.33 and 4 at 3.59 Å)", "Bi2": "8 Sr at 3.30 to 3.70 Å", "Cl": "8 Sr (4 at 3.30 and 4 at 3.82 Å)"}, "lowest_mixture_of_other_formulas": [{"formula": "Sr5Bi3Cl", "space_group": "P6_3/mcm", "share_of_atoms": 0.643, "formation_energy_eV_per_atom": -1.498, "structure_is_by_analogy": true}, {"formula": "Sr3Bi2", "space_group": "R-3", "share_of_atoms": 0.357, "formation_energy_eV_per_atom": -1.116, "structure_is_by_analogy": true}], "energy_above_that_mixture_meV_per_atom": 43}, "notes_on_the_results": {"notes": ["The relaxed crystal is itself among the listed phases, one from Alexandria.", "No moments survive from a start with parallel spins.", "The band gap is direct, at Γ."], "on_the_method": {"known_error": "On compounds with a large volume per atom in our tests, it missed measured formation enthalpies by 0.06 eV per atom and volumes by 1.7% on average. Its competing phases and elements may have used any of our builds. Put on one zero, their energies agreed within 0.13 meV per atom in nine of ten, but about one magnetic run in fifty ended in another state."}}, "run_times": {"relaxation_and_ground_state": ["The learned potential PET-MAD, first guess at the structure, which DFT may not use (14 atoms): 13 s on 4 vCPUs (Intel Xeon).", "Our DFT code, r²SCAN+rVV10 single point, 2 runs (14 atoms, 3×3×3 k-mesh): 9 s and 50 s (spin-polarised) on 4 vCPUs.", "Our DFT code, r²SCAN+rVV10 relaxation (14 atoms, 32 k-points, 5 steps): 37 s on 4 vCPUs (Intel Xeon 6975P-C).", "Our DFT code, r²SCAN+rVV10 relaxation (14 atoms, 72 k-points, 2 steps): 3 s on one H100 GPU.", "Our DFT code, r²SCAN+rVV10 single point with band energies, 2 runs (14 atoms, 4×4×4 k-mesh): 27 s (bands at 3 k-points) and 75 s (bands at 41 k-points) on 4 vCPUs (Intel Xeon).", "Our DFT code, r²SCAN+rVV10+SOC single point with band energies (14 atoms, 3×3×3 k-mesh, bands at 9 k-points): 60 s on 4 vCPUs (Intel Xeon 6975P-C).", "Our DFT code, r²SCAN+rVV10+SOC single point with band energies (14 atoms, 3×3×3 k-mesh, with a search for the band edges over many further k-points): 3 s on one H100 GPU.", "Together these used 18 vCPU-minutes and 7 s of an H100."]}}